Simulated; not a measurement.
{"formula": "Ta2Mo2O11", "space_group": "R-3m", "property": "infrared spectrum", "method": {"name": "r²SCAN+rVV10, from the harmonic vibrations at Γ and the Born charges, with the response to a field in r²SCAN", "program": "dft", "known_error": "In our tests of r²SCAN on 200 measured infrared and Raman lines of 41 crystals, half of the frequencies were within 1.6% and nine in ten within 7%, soft ones worst, but no intensity was compared with a measurement."}, "notes": ["By symmetry, the optical modes are 5A1g + 6Eg, seen in Raman spectra alone; 6A2u + 8Eu, seen in infrared spectra alone; and 2A1u + A2g, seen in neither.", "The values leave out spin–orbit coupling.", "The remaining notes are on the crystal's structure and ground state.", "In a wide-gap oxide of Ti, V, Nb, Ta, Mo or W, the gap in r²SCAN+rVV10 is typically 0 to 15% below the measured edge of absorption, by our tests.", "With spin–orbit coupling a gap in r²SCAN+rVV10 is usually too narrow, so it needn't be nearer the real one than the gap without."], "caution": "Some of these results are doubtful; see the notes after them.", "structure": {"cell": {"a": 5.639, "c": 24.923}, "sites": [["Ta", "6c", 0, 0, 0.127], ["Mo", "6c", 0, 0, 0.3842], ["O", "6c", 0, 0, 0.3159], ["O", "9d", 0.5, 0, 0.5], ["O", "18h", 0.1615, 0.8385, 0.0751]], "relaxed_in": "r²SCAN+rVV10", "starting_structure": "a calculated one from the Materials Project"}, "values": {"infrared_active_lines": 14, "strongest_line_cm-1": 631, "its_intensity_km_per_mol": 9480, "total_intensity_km_per_mol": 27253, "highest_polar_longitudinal_frequency_cm-1": 1061, "lines": [{"frequency_cm-1": -28, "symmetry": "Eu (⊥ c)", "relative_intensity": 0, "raman_active": false, "kinetic_energy": "O 86%"}, {"frequency_cm-1": 136, "symmetry": "Eu (⊥ c)", "relative_intensity": 45, "raman_active": false, "kinetic_energy": "O 48%, Ta 40%"}, {"frequency_cm-1": 267, "symmetry": "Eu (⊥ c)", "relative_intensity": 11, "raman_active": false, "kinetic_energy": "O 96%"}, {"frequency_cm-1": 311, "symmetry": "A2u (∥ c)", "relative_intensity": 11, "raman_active": false, "kinetic_energy": "O 83%"}, {"frequency_cm-1": 631, "symmetry": "Eu (⊥ c)", "relative_intensity": 100, "raman_active": false, "kinetic_energy": "O 98%"}, {"frequency_cm-1": 762, "symmetry": "Eu (⊥ c)", "relative_intensity": 69, "raman_active": false, "kinetic_energy": "O 82%, Mo 17%", "motion": "stretches Mo–O"}, {"frequency_cm-1": 837, "symmetry": "A2u (∥ c)", "relative_intensity": 49, "raman_active": false, "kinetic_energy": "O 91%", "motion": "stretches Mo–O"}, {"frequency_cm-1": 1061, "symmetry": "A2u (∥ c)", "relative_intensity": 0, "raman_active": false, "kinetic_energy": "O 98%"}], "all_absorbing_lines_cm-1": [-28, 136, 168, 196, 267, 311, 341, 381, 382, 631, 762, 837, 1007, 1061], "their_relative_intensities": [0, 45, 0, 2, 11, 11, 0, 0, 0, 100, 69, 49, 0, 0]}, "ground_state": {"method": "r²SCAN+rVV10", "program": "dft", "energy_above_hull_meV_per_atom": 16, "magnetic_order": "none"}, "notes_on_the_results": {"notes": ["The Born charges, as means over directions and each element's atoms, are 8.69 for Ta, 4.88 for Mo and −2.47 for O.", "The lines are at their harmonic, transverse frequencies, and a negative one is imaginary. Stability away from Γ wasn't calculated. Only some are described one by one, mostly the strongest. Intensities are areas, averaged over directions and for a mole of the formula as it's written. A relative one has the largest as 100. Brackets give the direction of the field that is absorbed. Only the main shares of the kinetic energy are given. A line with no motion named may still stretch bonds.", "The lowest vibration at Γ, at 28i cm⁻¹, is too near zero to tell whether the crystal would distort."]}, "run_times": {"this_property": ["r²SCAN+rVV10 finite-difference Γ-point phonons with their ground state (15 atoms, 49 k-points): 5.0 min on 16 vCPUs (Intel Xeon).", "r²SCAN DFPT permittivity and Born charges with their ground state (15 atoms, 49 k-points, 64-point k-mesh for the field's response in a reduced basis): 1.9 min on 16 vCPUs (AMD EPYC).", "Together these used 1.8 vCPU-hours."]}}